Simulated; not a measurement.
{"formula": "Rb3Y2ZrS6", "space_group": "C2/m", "property": "orbital make-up of the electronic states", "method": {"name": "r²SCAN+rVV10, with Löwdin's projections of the states", "program": "our DFT code", "known_error": "In our tests on 61 crystals, our DFT code and VASP agreed within 0.05 eV on a centre and 1 point on a share nine times in ten, but another choice of orbitals often changes a share by 10 to 60% of itself, and typically moves a centre by 0.1 eV, or by 0.3 for an early metal's d and 0.7 for a metal's p."}, "notes": ["Our DFT code projects the states on free atoms' orbitals, made orthogonal by Löwdin's method, and our own script averages over energy, so counts and shares are approximate.", "A shell's centre is the mean energy of the middle 80% of its filled states, over all its element's atoms, and its marks are the means around their 10% and 90% points. Its count includes its share of the bonds, so a formally empty shell has one too.", "Energies are from the Fermi level, and states are counted down to −17 eV. A shell may have gaps between its marks, so its centre is a mean and needn't be a level. Weight in a distant band can pull a mark far out, and the centre too.", "Densities of states are of both spins, and are converged to about 5%, except beside narrow peaks and in dips. Those at the Fermi level are averaged over about 0.1 eV, so beside a steep edge they take in its tail.", "The empty d shell of Rb isn't projected on, though those of Ca, Sr and Ba are. So the other atoms' figures take in part of that weight, and can read up to about a fifth higher than they would beside one of those three.", "The rest of the states lies in shells that aren't named, such as most elements' outer s, or in no orbital, as between the atoms. Most metals' empty p shells aren't projected on, so their neighbours' counts and shares take in part of that weight.", "The d shell of Y is wide enough to take in part of the neighbours' states, so its weight in the filled states and at the Fermi level can be too high.", "These states are calculated without spin–orbit coupling, which would split Rb 4p."], "values": {"filled_shells": {"Rb 4p": {"electrons_per_atom": 6.0, "centre_eV": -12.79, "lower_mark_eV": -13.5, "upper_mark_eV": -12.5}, "Y 4d": {"electrons_per_atom": 1.8, "centre_eV": null, "lower_mark_eV": null, "upper_mark_eV": -2.1}, "Zr 4d": {"electrons_per_atom": 2.6, "centre_eV": null, "lower_mark_eV": null, "upper_mark_eV": -0.4}, "S 3p": {"electrons_per_atom": 4.9, "centre_eV": -4.23, "lower_mark_eV": -5.4, "upper_mark_eV": -3.2}}, "states_at_the_fermi_level_per_eV_per_atom": 0.39, "mean_states_per_eV_per_atom_in_ranges_from_the_fermi_level": {"−1.5 to 0 eV": 0.056, "−0.3 to 0 eV": 0.25, "0 to 0.3 eV": 0.51, "0 to 1.5 eV": 0.44}, "shares_at_the_fermi_level_percent": {"Zr 4d": 46, "Y 4d": 29, "S 3p": 11, "the rest": 13}, "states_at_the_fermi_level_per_eV_per_atom_of_its_element": {"Y 4d": 0.68, "Zr 4d": 2.13, "S 3p": 0.087}}, "structure": {"cell": {"a": 6.83, "b": 11.835, "c": 7.961, "beta": 106.66}, "sites": [["Rb", "2a", 0, 0, 0], ["Rb", "4g", 0, 0.33, 0], ["Y", "4h", 0, 0.1662, 0.5], ["Zr", "2d", 0, 0.5, 0.5], ["S", "4i", 0.2448, 0, 0.6948], ["S", "8j", 0.2242, 0.34, 0.6931]], "relaxed_in": "r²SCAN+rVV10", "starting_structure": "a calculated one from the Alexandria database"}, "ground_state": {"method": "r²SCAN+rVV10", "program": "our DFT code", "energy_above_hull_meV_per_atom": 39, "magnetic_order": "none"}, "notes_on_the_results": {"notes": ["Part of Y 4d lies far down, among the s bands, which pull its lower mark down to −13.7 eV, and can pull its centre too, which comes out at −5.32 eV, so neither is given as a value.", "Part of Zr 4d lies far down, among the s bands, which pull its lower mark down to −10.4 eV, and can pull its centre too, which comes out at −4.52 eV, so neither is given as a value.", "Within 1.5 eV of the Fermi level the density of states, per eV and atom and averaged over about 0.1 eV, is highest (0.99) at +1.45 eV. Unaveraged, it is under 0.002, as in a gap or a very light band, from about −2.63 to −0.43 eV.", "The remaining notes are on the crystal's structure and ground state.", "The ground state's Fermi level lies about 0.4 eV above a gap of about 2.2 eV, with 1 electron between them for every 12 atoms."]}, "run_times": {"this_property": ["Our DFT code, r²SCAN+rVV10 single point with density of states (12 atoms, 180 k-points, 1,296-point k-mesh for the density of states): 61 s on 16 vCPUs (Intel Xeon)."]}}